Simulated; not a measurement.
{"formula": "CuAlTeS", "space_group": "I2_12_12_1", "property": "spin–orbit splittings at the band edges", "method": {"name": "r²SCAN with spin–orbit coupling", "program": "dft", "known_error": "In our tests on 11 semiconductors with no atom heavier than tellurium, r²SCAN's split-off energies were typically 5% under the measured ones (in Carrier and Wei, arXiv:cond-mat/0403409), while its gaps are usually too narrow, and its spin splittings have had only one test against measurement (Sakano et al., arXiv:1205.3005)."}, "notes": ["The bands, and so the gap, were made self-consistent with spin–orbit coupling, with no atom moved.", "Coordinates of k are in the reciprocal axes of the conventional cell.", "The remaining notes are on the crystal's structure and ground state.", "r²SCAN puts Cu's and Ag's filled d levels too high, so such a compound's gap is typically 0.6 to 1.1 eV too narrow, and can close."], "values": {"r²SCAN_gap_without_the_coupling_eV": 1.18, "r²SCAN_gap_with_the_coupling_eV": 1.11, "valence_top_at": "near k = (0, 0, 0.04)", "conduction_bottom_at": "Γ", "valence_split_off_energy_eV": 0.25, "valence_spin_splitting_meV": 9, "valence_spin_splitting_coefficient_α_eV_Å": 0.18, "conduction_spin_splitting_meV": 0, "conduction_spin_splitting_coefficient_α_eV_Å": "under 0.05"}, "structure": {"cell": {"a": 5.676, "b": 5.689, "c": 11.198}, "sites": [["Cu", "4c", 0, 0.25, 0.1009], ["Al", "4c", 0, 0.25, 0.6105], ["Te", "4a", 0.2376, 0, 0.25], ["S", "4b", 0.25, 0.5139, 0]], "relaxed_in": "r²SCAN", "starting_structure": "a calculated one from the Open Quantum Materials Database"}, "ground_state": {"method": "r²SCAN", "program": "dft", "energy_above_hull_meV_per_atom": 71, "magnetic_order": "none"}, "notes_on_the_results": {"notes": ["Without the coupling, the valence edge at Γ has three levels within 173 meV. With it, the second pair of levels there lies 153 meV lower than the first, and the third 353 meV lower. That fits one threefold level which the crystal field has split, with a split-off energy of 247 meV, though the levels' orbitals weren't examined.", "Without the coupling, the conduction edge isn't a threefold level that lies clear of the other bands, so it gets no split-off energy.", "Spins at the valence edge: the band's two branches lie 8.5 meV apart. The edge lies 0.023 Å⁻¹ from Γ, where time reversal makes them meet, and 1.3 meV higher than the band there. Near Γ they part by 2αk, with a linear coefficient α of 0.18 eV Å along [0 0 1] and 0.07 across it. The spins point towards the point or away from it, in a radial pattern, one way where k lies along [0 0 1] and the other way where it lies across that. Their component along any one axis makes up at most 89% of their squared length, with each direction of k weighted by its splitting squared. But the spin–orbit field that splits the branches keeps less to one axis than the spins do, since they follow it more fully along some axes than along others. The field's share, which is the largest α² over the sum of α² along α's three principal axes, is 80%, and counts as the overall share. Rashba's pattern makes up 0% of the spins' squared length, with the same weights.", "Spins at the conduction edge: the band's two branches lie within 1 meV of each other. Near Γ they have no splitting that is linear in k, or one with a coefficient under 0.05 eV Å. The fit gives about 0.037, which is too small to be resolved here."]}, "run_times": {"this_property": ["r²SCAN+SOC single point with band energies (8 atoms, 48 k-points, with a search for the band edges over many further k-points): 49 s on 16 vCPUs (AMD EPYC)."]}}